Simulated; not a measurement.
{"formula": "Mg(ClO4)2·2H2O", "space_group": "C2/m", "property": "surface energy and band edges", "of": {"face": "(2 0 -1)", "termination": "2 H, with O at 0.52 Å beneath it as cut"}, "method": {"name": "r²SCAN+rVV10 on a slab, with HSE06 for the band edges that are marked so", "program": "dft", "known_error": "In our tests on ten faces, ionisation energies were on average 0.4 eV off in HSE06 and 0.8 in r²SCAN, and up to 1.1 and 1.7 too low (MgO), and seven faces' affinities 0.3 and 0.4 eV off on average, and up to 0.9 and 1.2; the surface energy is untested."}, "notes": ["Layers, chains or molecules can stay where the learned potential left them, with forces under the limit, so the outer atoms' moves are unsure.", "The cut breaks no bond between nearest neighbours.", "The slab is bare and stoichiometric. A learned potential (PET-OMat) chose its cut and starting positions, from which r²SCAN+rVV10 relaxed it, with its middle held. A reconstruction may have been missed.", "The remaining notes are on the crystal's structure and ground state.", "The gap in r²SCAN+rVV10 is typically 20 to 30% too narrow, by our tests."], "caution": "Some of these results are doubtful; see the notes after them.", "values": {"surface_energy_J_per_m2": null, "ionisation_energy_eV": 8.16, "electron_affinity_eV": 1.71, "ionisation_energy_hse06_eV": 9.07, "electron_affinity_hse06_eV": 1.25, "gap_at_face_eV": 6.45, "tensile_surface_stress_averaged_over_directions_N_per_m": 0.2, "outer_atoms_move_out_from_slab_middle_A": {"H": -0.5}}, "structure": {"cell": {"a": 13.952, "b": 5.232, "c": 5.235, "beta": 108.27}, "sites": [["Mg", "2a", 0, 0, 0], ["H", "8j", 0.1539, 0.1484, 0.8249], ["Cl", "4i", 0.3754, 0, 0.6743], ["O", "4i", 0.1207, 0, 0.8675], ["O", "4i", 0.3244, 0, 0.8736], ["O", "4i", 0.3062, 0, 0.4061], ["O", "8j", 0.0598, 0.2756, 0.2922]], "relaxed_in": "r²SCAN+rVV10", "starting_structure": "a calculated one from the Materials Project", "slab": {"atoms": 85, "thickness_A": 23.8, "surface_cell": {"a": 5.23, "b": 7.75, "gamma": 70.3}}}, "ground_state": {"method": "r²SCAN+rVV10", "program": "dft", "energy_above_hull_meV_per_atom": 47, "magnetic_order": "none"}, "notes_on_the_results": {"notes": ["Relaxed in a learned potential, the crystal would itself distort in this face's cell. That may have lowered the surface energy by up to 0.02 J/m², so it isn't given as a value. The slab's free planes may have distorted too, so its other values are less sure.", "The gap is wider than any in our tests, so the band edges may be off by more than in those."]}, "run_times": {"this_property": ["The learned potential PET-OMat, first guess at the structure, which DFT may not use (17 atoms): 9 s on 4 vCPUs (Intel Xeon).", "The learned potential PET-OMat, screening and relaxations of candidate slabs, 3 runs (at most 128 atoms): from 3.5 min (1 face) to 8.6 min (14 faces) on 16 vCPUs, summing to 16 min.", "r²SCAN+rVV10 relaxation in a fixed cell, 6 runs (16 k-points, cell with vacuum): from 18 s (85 atoms, 3 steps) to 39 s (51 atoms, 9 steps) on 16 vCPUs, summing to 2.4 min.", "r²SCAN+rVV10 single point, 8 runs (cell with vacuum): from 7 s (34 atoms, 16 k-points) to 46 s (51 atoms, 16 k-points) on 16 vCPUs, summing to 2.1 min.", "r²SCAN+rVV10 single point, 4 runs: from 10 s (17 atoms, 4×4×4 k-mesh) to 17 s (34 atoms, 9 k-points, cell with vacuum) on 4 vCPUs (Intel Xeon), summing to 54 s.", "r²SCAN+rVV10 single point with band energies, 3 runs (16 k-points, cell with vacuum): from 19 s (51 atoms, bands at 28 k-points) to 69 s (85 atoms, bands at 26 k-points) on 16 vCPUs, summing to 2.0 min.", "r²SCAN+rVV10 single point with band energies, 2 runs (17 atoms, bands at 1 k-point): 8 s (32 k-points) and 9 s (48 k-points) on 4 vCPUs (Intel Xeon).", "HSE06 single point with band energies (17 atoms, 32 k-points, bands at 2 k-points): 17 s on 16 vCPUs (Intel Xeon).", "HSE06 single point, 3 runs (9 k-points, cell with vacuum): from 18 s (34 atoms) to 36 s (51 atoms) on 16 vCPUs (AMD EPYC), summing to 85 s.", "Together these used 6.4 vCPU-hours.", "These runs were for 3 cuts of its faces together."]}}